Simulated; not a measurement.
{"formula": "NbON", "space_group": "P2_1/c", "property": "point defect", "of": {"defect": "F on O's site"}, "method": {"name": "r²SCAN supercell at one k-point, searched from several starting structures in PBEsol, relaxed in VASP, given its energies by single points in our DFT code, corrected for its size, and set against HSE06's band edges", "program": "VASP 6.6.1 for the supercells' structures, with our DFT code for their energies, our DFT code for the band edges and the permittivity, and pydefect 0.10.1 for the correction", "known_error": "Twenty donors' levels were 0.15 eV from measured ones on average, but the seven deeper than 0.1 eV were 0.4 off and the worst 1.4; formation energies were 0.5 eV off for Schottky and Frenkel pairs, nearly all in halides, and a like calculation of neutral oxygen vacancies was 0.8 eV off. All those tests but the oxygen vacancies' had VASP's energies for the supercells, and not our DFT code's. The cells weren't relaxed again in our DFT code, which would usually change the energies only slightly."}, "notes": ["Charges from +1 to −1 were calculated, in a supercell of 96 atoms whose images lie 10.4 Å apart. There, at one mean-value k-point, away from Γ, VASP relaxed ten defect structures with PBEsol, and then, with r²SCAN, the best at each charge that the defect held. A relaxation stops, often at its first step in the second functional, once it is predicted to gain under 4 meV more in the first or 8 meV in the second, and that gain is counted. One that runs out of steps may have up to 50 meV left. The size correction (after Kumagai and Oba) uses a static permittivity of 22 to 40 by axis.", "Only the nearest neighbours are listed, so longer bonds may be left out. In such a compound of Nb, HSE06's gap may be too wide as well as too narrow, and the levels' depths err with it. The edges' error also passes into the formation energies of charged states, and of those with a shallow or localised carrier.", "The remaining notes are on the crystal's structure and ground state.", "The gap in r²SCAN is typically 20 to 30% too narrow, by our tests."], "caution": "Some of these results are doubtful; see the notes after them.", "values": {"host_band_gap_eV": 2.76, "stable_charges": [1, 0], "further_charges_may_be_stable": true, "transition_levels": [{"charges": "+1/0", "above_valence_band_eV": 2.75, "below_conduction_band_eV": 0.02, "kind": "shallow donor"}], "formation_energy_with_fermi_level_at_valence_band_top_eV": {"+1": -1.96, "0": 0.79}, "formation_energy_with_fermi_level_in_mid_gap_eV": -0.57, "growth_for_these_energies": {"chemical_potentials_from_elements_at_0_K_eV": {"F": -3.92, "O": -3.3}, "in_equilibrium_with": ["solid Nb₅N₆ from the Materials Project", "solid Nb₁₂O₂₉ from the Materials Project", "solid NbO₂F from our own calculations"]}}, "structure": {"cell": {"a": 4.982, "b": 5.04, "c": 5.197, "beta": 99.72}, "sites": [["Nb", "4e", 0.2074, 0.0483, 0.2804], ["O", "4e", 0.4394, 0.1782, 0.6503], ["N", "4e", 0.0547, 0.7451, 0.5253]], "relaxed_in": "r²SCAN", "starting_structure": "a measured one from the Crystallography Open Database"}, "ground_state": {"method": "r²SCAN", "program": "our DFT code", "energy_above_hull_meV_per_atom": 0, "magnetic_order": "none"}, "notes_on_the_results": {"notes": ["Aligned by the mean electrostatic potential, HSE06's valence-band top lies 0.52 eV below r²SCAN's, and its conduction-band bottom 0.29 eV above r²SCAN's, whose gap is 1.95 eV with the supercell's settings. Unless it is said below, a deep level stays put while those edges move, so its depth changes by that edge's shift.", "The formation energies and levels are from single points in our DFT code with r²SCAN, at the same k-point, on the structures that VASP relaxed: the perfect cell's and the defect's at a charge of +1. The elements' energies are our DFT code's too, as the chemical potentials are. The structures, the spins, the orbitals that decide which states count and the band masses are VASP's. So are r²SCAN's own gap and band edges above.", "The level (+1/0) is shallow: no deeper state of its electron was found by a search that began in PBEsol, and a hydrogen-like model with a calculated band mass of 1.1 free-electron masses binds it by roughly 0.019 eV.", "At a charge of +1, it has 3 Nb at 2.15 to 2.28 Å, 1 N at 2.49 Å and 1 O at 2.51 Å, where O had 3 Nb at 1.99 to 2.17 Å, 1 N at 2.51 Å and 1 O at 2.52 Å.", "By these energies the crystal can't form from N₂ and O₂ at 1000 K and 1 bar (−1.03 eV for N and −1.10 eV for O), so the growth that needs the least of those gases is taken, whether or not it is the best.", "At a charge of −1 the extra electrons spread widely from each of the search's usual starting structures that settled in PBEsol, whose conduction band lies too low. So four distorted starting structures were relaxed again at a k-point where that band lies 0.21 eV higher. None gave a settled structure with those electrons localised in the gap. A DX centre isn't ruled out.", "With the Fermi level less than 1.96 eV above the valence-band top its energy is below zero, so it would form until it had pushed the Fermi level back."]}, "run_times": {"this_property": ["Our DFT code, r²SCAN single point, 3 runs: from 10 s (12 atoms, 80 k-points) to 3.4 min (96 atoms, 1 k-point, charged cell) on 4 vCPUs (Intel Xeon), summing to 4.6 min.", "Our DFT code, HSE06 single point with band energies (12 atoms, 80 k-points, bands at 5 k-points): 65 s on 16 vCPUs (AMD EPYC).", "Our DFT code, r²SCAN single point with band energies (12 atoms, 160 k-points, bands at 4 k-points): 11 s on 4 vCPUs (AMD EPYC).", "Our DFT code, r²SCAN DFPT Γ-point phonons, permittivity and Born charges with their ground state (12 atoms, 120 k-points, further k-points of its own for the field's response): 26 s on 16 vCPUs (AMD EPYC).", "pydefect, finite-size charge corrections, 12 runs: 2 to 3 s each on 4 vCPUs (AMD EPYC), summing to 32 s.", "Its runs, timed or not, include those on the perfect crystal, and any on an element, but not those behind its hull of competing phases."]}}